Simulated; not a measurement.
{"material": "amorphous Hf₅₆Y₄₄ oxide", "family": "amorphous high-κ oxides", "design": {"base": "Hf", "second": "Y", "second_percent": 44, "third": null, "third_percent": 0, "fourth": null, "fourth_percent": 0, "nitrogen": 0}, "nominal_atomic_percent": {"Hf": 20.14, "O": 64.03, "Y": 15.83}, "method": "One cell of this glass, which learned potentials quenched from the melt and DFT then relaxed. One cell's values scatter about the glass's. Springs kept the hot anions from pairing. So fast a quench leaves more disorder than a real glass has, and the composition may really crystallise or unmix. VASP then calculated the cells in r²SCAN+rVV10 at one k-point, without spin. A cell counts as relaxed if no force is over 0.15 eV/Å. A learned potential proposes how the ions follow a strain or a field, and directions in which it slides are pinned. That can leave one cell's modulus a fifth too high. The moduli are Voigt's averages, an upper bound. Neighbours are counted within 1.32 times the cation's usual distance to its three nearest anions, and their means are over the cations. The mean bond length averages each kind of bond's median. The formation energy is from the elements' crystals and molecules, whose runs had their own cutoff and k-meshes, with no correction. The electrons' responses are plain r²SCAN's. The spectrum is of independent electrons on a finer mesh, with the empty bands raised by HSE06's shift. Tauc's line is fitted where α is 30,000 to 200,000 per cm, and no gap is given where it ends well below the cells' lowest transitions. The index is at 633 nm, from ε∞ in a finite field, with that spectrum's dispersion.", "check_against_measurements": {"summary": "Against measurements on dense films and bulk glasses of oxides and oxynitrides, this method's mean error, and its root-mean-square error in a change, were: density 1% low and 5% (45 cases); Young's modulus 18% low and 21% (29 cases); index 1% high and 3% (34 cases); dielectric constant κ 3% low and 37% (76 cases); Tauc gap 13% low and 23% (31 cases, and 1 with no value). Over amorphous materials of all sorts, they were 1% high and 2% for 50 bond lengths, and 1% high and 13% for 53 coordination numbers. No formation energy or thermal conductivity was compared.", "properties": {"density": {"bar": "met", "least_change_taken_as_resolved": "12%"}, "Young's modulus": {"bar": "missed, with an error in a change of 21% (23% among films), against a bar of 11% and 64% for predicting no change", "least_change_taken_as_resolved": "26%"}, "refractive index": {"bar": "missed, with an error in a change of 4.1% among films, against a bar of 3.5% and 19% for predicting no change", "least_change_taken_as_resolved": "7%"}, "dielectric constant κ": {"bar": "missed, with an error in a change of 37% (45% among films), against a bar of 15% and 90% for predicting no change", "least_change_taken_as_resolved": "57%"}, "Tauc gap": {"bar": "missed, with an error in a change of 23%, against a bar of 9% and 39% for predicting no change", "least_change_taken_as_resolved": "26%"}, "mean bond length": {"bar": "missed, with an error in a change of 2.7% among films, against a bar of 2% and 22% for predicting no change", "least_change_taken_as_resolved": "4%"}, "mean coordination number": {"bar": "missed, with an error in a change of 13% (15% among films), against a bar of 10% and 69% for predicting no change", "least_change_taken_as_resolved": "17%"}}}, "atoms_in_the_cell": {"Hf": 20, "O": 64, "Y": 16}, "density_g_per_cm3": 7.674, "youngs_modulus_gpa": 128.969, "mean_coordination": 6.5, "mean_bond_length_angstrom": 2.204, "formation_energy_ev_per_atom": -3.791, "static_dielectric_constant": 21.403, "refractive_index": 2.056, "tauc_gap_ev": 5.387, "bulk_modulus_gpa": 109.011, "shear_modulus_gpa": 49.496, "electronic_dielectric_constant": 4.105, "hse06_gap_between_levels_at_gamma_ev": 5.222, "failures": [], "structure_from_the_learned_potential": {"cubic_cell_side_angstrom": 10.997, "positions_angstrom": {"Hf": [[1.967, 5.153, 1.427], [0.529, 10.074, 1.523], [5.441, 4.777, 7.706], [0.784, 10.617, 4.826], [6.981, 5.448, 2.537], [1.305, 7.647, 3.745], [1.806, 4.58, 8.776], [10.23, 4.498, 4.086], [4.904, 6.484, 10.397], [1.309, 10.627, 7.923], [6.169, 10.186, 5.002], [6.865, 6.953, 5.693], [7.317, 2.522, 10.204], [0.177, 1.866, 9.909], [6.133, 2.549, 1.972], [0.319, 7.526, 9.793], [5.994, 10.423, 1.003], [9.377, 7.905, 2.936], [8.16, 7.559, 8.956], [3.194, 9.728, 10.368]], "O": [[2.785, 3.412, 1.728], [0.334, 8.734, 8.08], [1.469, 3.964, 4.396], [6.425, 6.491, 8.962], [8.049, 10.858, 5.127], [10.828, 8.824, 4.788], [8.643, 6.992, 7.089], [10.627, 6.523, 4.043], [2.397, 4.14, 6.965], [7.541, 3.97, 1.112], [4.807, 1.067, 1.77], [6.587, 10.072, 2.888], [10.919, 0.277, 3.099], [3.339, 6.392, 0.65], [4.208, 9.364, 1.325], [1.911, 0.418, 9.819], [10.576, 0.623, 0.451], [7.476, 0.861, 9.13], [9.353, 9.622, 1.827], [3.949, 5.077, 9.165], [2.654, 6.243, 3.106], [1.865, 9.495, 3.196], [10.333, 2.521, 4.23], [2.131, 0.49, 1.48], [8.088, 9.474, 8.28], [5.938, 6.576, 1.151], [0.103, 3.394, 8.343], [5.599, 4.01, 3.173], [1.382, 8.917, 10.849], [4.696, 6.259, 6.491], [7.071, 5.051, 6.441], [8.701, 6.42, 1.827], [2.213, 9.977, 6.066], [4.739, 0.076, 10.299], [5.049, 0.793, 4.504], [10.392, 0.412, 8.791], [0.969, 6.295, 8.265], [3.165, 9.684, 8.325], [4.493, 8.261, 9.765], [7.446, 0.959, 0.87], [5.644, 0.187, 6.86], [7.435, 2.073, 3.364], [0.775, 5.72, 10.823], [6.959, 9.314, 10.666], [8.519, 2.55, 6.649], [10.86, 0.451, 6.333], [9.588, 8.35, 10.27], [8.234, 4.736, 4.007], [4.406, 9.001, 4.361], [2.213, 1.187, 4.46], [4.946, 3.367, 6.303], [9.374, 2.945, 10.287], [10.395, 4.827, 6.093], [6.929, 3.807, 8.757], [2.051, 7.034, 5.588], [9.371, 5.953, 9.474], [5.466, 2.833, 10.97], [6.008, 8.613, 6.497], [1.768, 3.156, 10.299], [0.275, 7.946, 2.004], [0.065, 4.326, 2.074], [5.851, 6.498, 3.939], [2.065, 1.448, 7.395], [8.023, 7.936, 4.397]], "Y": [[5.94, 10.029, 8.651], [10.828, 7.135, 6.462], [3.901, 1.395, 6.26], [1.132, 2.277, 2.844], [8.739, 0.455, 7.153], [8.883, 10.451, 10.41], [8.668, 0.411, 3.066], [0.641, 2.752, 6.235], [6.99, 3.148, 5.174], [3.618, 10.848, 3.137], [4.482, 7.536, 2.552], [9.611, 4.904, 0.418], [3.196, 5.048, 5.144], [3.668, 8.341, 6.482], [3.428, 1.888, 0.099], [8.968, 4.414, 7.758]]}}, "structure_relaxed_by_dft": {"cubic_cell_side_angstrom": 10.919, "positions_angstrom": {"Hf": [[2.007, 4.976, 1.284], [0.555, 9.946, 1.49], [5.345, 4.651, 7.688], [0.793, 10.475, 4.773], [6.904, 5.415, 2.589], [1.248, 7.457, 3.632], [1.752, 4.61, 8.751], [10.133, 4.455, 4.06], [4.803, 6.478, 10.282], [1.302, 10.677, 7.836], [6.342, 9.981, 4.877], [6.736, 6.865, 5.77], [7.279, 2.53, 10.229], [0.163, 1.93, 9.91], [5.924, 2.587, 2.037], [0.346, 7.524, 9.735], [5.985, 10.294, 0.936], [9.215, 8.01, 3.045], [8.037, 7.585, 8.996], [3.227, 9.693, 10.176]], "O": [[2.917, 3.297, 1.809], [0.52, 8.749, 8.052], [1.362, 3.846, 4.428], [6.329, 6.443, 8.88], [8.197, 10.764, 4.854], [10.669, 8.741, 4.68], [8.535, 6.919, 7.104], [10.433, 6.479, 4.022], [2.348, 4.234, 6.936], [7.447, 3.905, 1.208], [4.8, 0.963, 1.762], [6.355, 9.73, 2.789], [0.049, 0.252, 3.056], [3.271, 6.38, 0.633], [4.171, 9.209, 1.122], [1.905, 0.459, 9.732], [10.486, 0.682, 0.508], [7.476, 0.898, 9.104], [9.251, 9.644, 1.848], [3.9, 4.986, 9.177], [2.597, 6.065, 3.03], [1.865, 9.306, 3.145], [10.083, 2.458, 3.9], [2.161, 0.427, 1.441], [8.129, 9.437, 8.169], [5.859, 6.474, 1.121], [0.102, 3.421, 8.364], [5.422, 4.008, 3.292], [1.44, 8.885, 10.77], [4.672, 6.167, 6.447], [6.977, 4.943, 6.434], [8.564, 6.457, 1.943], [2.182, 9.877, 6.053], [4.787, 0.091, 10.221], [5.03, 0.579, 4.525], [10.335, 0.508, 8.724], [0.89, 6.287, 8.176], [3.526, 10.13, 8.053], [4.118, 8.089, 9.358], [7.423, 0.908, 0.858], [6.211, 0.361, 6.688], [7.19, 1.991, 3.384], [0.777, 5.693, 10.675], [6.879, 9.111, 10.438], [8.629, 2.582, 6.585], [10.832, 0.468, 6.275], [9.565, 8.379, 10.204], [8.133, 4.651, 4.034], [4.327, 8.809, 4.377], [2.254, 1.086, 4.425], [4.865, 3.192, 6.362], [9.318, 2.997, 10.33], [10.303, 4.811, 6.058], [6.87, 3.754, 8.729], [1.986, 6.952, 5.496], [9.233, 5.976, 9.506], [5.398, 2.828, 0.002], [5.924, 8.6, 6.516], [1.74, 3.244, 10.409], [0.157, 7.88, 1.947], [0.147, 4.376, 2.063], [5.81, 6.466, 3.951], [2.08, 1.569, 7.327], [7.813, 8.028, 4.509]], "Y": [[5.948, 10.088, 8.459], [10.718, 7.094, 6.389], [3.943, 1.12, 6.315], [1.194, 2.213, 2.84], [8.64, 0.457, 7.014], [8.844, 10.445, 10.308], [8.803, 0.727, 2.893], [0.584, 2.757, 6.258], [6.917, 3.006, 5.239], [3.637, 10.65, 3.123], [4.433, 7.474, 2.532], [9.527, 4.977, 0.503], [3.185, 4.928, 5.053], [3.616, 8.241, 6.479], [3.416, 1.837, 0.114], [8.864, 4.469, 7.746]]}}, "run_times": ["melt and quench on the learned potential PET-MAD-S 1.6 (with VASP's single points, to correct its pressure), 6 runs (100 to 103 atoms): 3,590 to 13,707 s each on 4 vCPUs (AMD EPYC, Intel Xeon).", "r²SCAN+rVV10 relaxation in VASP, 6 runs (100 to 103 atoms): 349 to 1,553 s each on 16 vCPUs (AMD EPYC, Intel Xeon).", "r²SCAN response to a field in VASP, 4 runs (100 to 103 atoms): 1,778 to 3,798 s each on 16 vCPUs (AMD EPYC).", "r²SCAN+rVV10 force constants in VASP, 4 runs (100 to 103 atoms): 570 to 1,374 s each on 16 vCPUs (AMD EPYC, Intel Xeon).", "r²SCAN+rVV10 elastic constants in VASP, 6 runs (100 to 103 atoms): 1,187 to 1,777 s each on 16 vCPUs (AMD EPYC, Intel Xeon).", "HSE06 levels in VASP, 4 runs (100 to 103 atoms): 174 to 510 s each on 16 vCPUs (AMD EPYC, Intel Xeon).", "r²SCAN optical spectrum in VASP, 4 runs (100 to 103 atoms): 530 to 1,240 s each on 16 vCPUs (AMD EPYC, Intel Xeon)."]}